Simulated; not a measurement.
{"formula": "Ba2SmInSe5", "space_group": "Cmc2_1", "property": "relaxed structure and ground state", "method": {"name": "revPBE", "program": "our DFT code", "in_general": "The crystal is relaxed with density functional theory in our DFT code, a plane-wave PAW code, using revPBE, a GGA functional, with spin. DFT starts from a learned potential's guess (PET-MAD or PET-OMat) where that lies near the starting structure, and from the starting structure too where the guess goes far. A few collinear magnetic orders are tried wherever a moment survives, and the relaxation keeps the starting symmetry unless such an order lowers it. All this is at 0 K, for perfectly ordered crystals, without zero-point energy, spin–orbit coupling, a Hubbard U or long-range dispersion forces.", "caveats": ["Sm's empty 4f level may really lie below the conduction band, and narrow the gap.", "Holding 4f in the core can leave false steps in formation energy against La and Lu, which keep it in the valence. We haven't measured them in revPBE. A frozen 4f shell overstates the lanthanides' contraction. In our r²SCAN tests against measured cells, insulators' volumes were typically 2% too large with Pr or Nd and 1 to 2% too small with Dy to Tm, against 0.5% too large with Y, La or Lu.", "Our PAW files hold the 4f electrons of Sm in the core, as those of a trivalent ion, so its 4f moments and levels are left out unless a method treats that shell by name."]}, "notes": ["Sm is calculated as trivalent, with its 4f electrons held in the core, so their moment and levels are left out. Its PAW file is pslibrary's, regenerated by Quantum ESPRESSO 7.5's atomic code with an added f projector that was set by agreement with VASP."], "values": {"volume_Å3_per_atom": 32.41, "density_g_per_cm3": 5.32, "formation_energy_eV_per_atom": -1.603, "band_gap_eV": 1.22, "least_direct_gap_eV": 1.22, "magnetic_order_without_4f_moments": "none"}, "structure": {"cell": {"a": 4.367, "b": 19.588, "c": 13.637}, "sites": [["Ba", "4a", 0, 0.1181, 0], ["Ba", "4a", 0, 0.1291, 0.3642], ["Sm", "4a", 0, 0.2107, 0.66], ["In", "4a", 0, 0.4438, 0.2441], ["Se", "4a", 0, 0.0503, 0.6317], ["Se", "4a", 0, 0.2911, 0.0175], ["Se", "4a", 0, 0.3132, 0.3107], ["Se", "4a", 0, 0.3549, 0.6786], ["Se", "4a", 0, 0.4971, 0.9121]], "relaxed_in": "revPBE", "starting_structure": "a measured one from the Crystallography Open Database", "before_relaxation": {"space_group": "Cmc2_1", "cell": {"a": 4.287, "b": 18.805, "c": 13.25}, "sites": [["Ba", "4a", 0, 0.1162, 0], ["Ba", "4a", 0, 0.1312, 0.3675], ["Sm", "4a", 0, 0.2108, 0.6642], ["In", "4a", 0, 0.4486, 0.2447], ["Se", "4a", 0, 0.0481, 0.6324], ["Se", "4a", 0, 0.291, 0.0208], ["Se", "4a", 0, 0.3143, 0.3153], ["Se", "4a", 0, 0.3588, 0.6814], ["Se", "4a", 0, 0.4948, 0.9163]]}}, "measured": ["Measured at 153 K: a = 4.287 Å, b = 18.805 Å and c = 13.250 Å (Yin et al., Inorganic Chemistry, 2012; COD 4329520). The relaxed volume is 9.2% larger. In the measured cell, the relaxed fractional coordinates put every atom within 0.10 Å of its measured place."], "notes_on_the_results": {"notes": ["Relaxed Ba₂SmInSe₅: space group Cmc2_1, 18 atoms in the primitive cell, 32.41 Å³ per atom, 5.32 g/cm³", "Neighbours: Ba1 and Ba2 have 8 Se at 3.31 to 3.96 Å [more Se from 4.73 Å]. Sm has 6 Se at 2.84 to 3.17 Å [SmSe₆ octahedron, uneven bonds, angles 85 to 97°]. In has 4 Se (1 at 2.57, 2 at 2.67 and 1 at 2.71 Å) [InSe₄, with angles of 97, 103, 110 and 120°]. Se1 has 2 In at 2.67 Å (110° apart), 1 Sm at 3.17 Å and 2 Ba at 3.76 and 3.96 Å. Se2 has 2 Sm at 2.92 Å (97° apart) and 3 Ba at 3.40 Å. Se3 has 1 In at 2.71 Å, 2 Sm at 3.04 Å and 3 Ba (2 at 3.64 and 1 at 3.68 Å). Se4 has 1 Sm at 2.84 Å and 4 Ba (2 at 3.31 and 2 at 3.36 Å). Se5 has 1 In at 2.57 Å and 4 Ba (2 at 3.36 and 2 at 3.44 Å). The shortest Sm–In distance is 3.90 Å.", "Formation energy: −1.603 eV per atom, from bcc Ba (space group Im-3m), rhombohedral Sm (space group R-3m), tetragonal In (space group I4/mmm) and trigonal Se (space group P3_121).", "Holding 4f in the core can leave false steps in formation energy against La and Lu, which keep it in the valence. We haven't measured them in revPBE. A frozen 4f shell overstates the lanthanides' contraction. In our r²SCAN tests against measured cells, insulators' volumes were typically 2% too large with Pr or Nd and 1 to 2% too small with Dy to Tm, against 0.5% too large with Y, La or Lu. Sm's empty 4f level may really lie below the conduction band, and narrow the gap.", "Magnetism: no moments survive from a start with parallel spins. Sm's 4f moment is left out, since its 4f electrons are held in the core.", "Band gap (revPBE): 1.22 eV, direct, at Γ."]}, "run_times": {"this_calculation": ["The learned potential PET-OMat, first guess at the structure, which DFT may not use (18 atoms): 9 s on 4 vCPUs (AMD EPYC).", "Our DFT code, revPBE single point, 2 runs (18 atoms): 48 s (80 k-points) and 1.8 min (20 k-points, spin-polarised) on 4 vCPUs.", "Our DFT code, revPBE relaxation (18 atoms, 20 k-points, 7 steps): 1.9 min on 4 vCPUs (AMD EPYC).", "Our DFT code, revPBE single point with band energies (18 atoms, 20 k-points, bands at 54 k-points): 30 s on 16 vCPUs (AMD EPYC).", "Our DFT code, revPBE single point with band energies (18 atoms, 20 k-points, bands at 5 k-points): 35 s on 4 vCPUs (AMD EPYC).", "Together these used 29 vCPU-minutes."]}}